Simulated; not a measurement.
{"formula": "Mg2PtZn3", "space_group": "R-3m", "property": "surface energy and work function", "of": {"face": "(1 0 -1 1)", "terminations": ["Mg, with Zn at 0.54 Å beneath it as cut", "PtZn2, with Mg at 1.54 Å beneath it as cut"]}, "method": {"name": "r²SCAN on a slab", "program": "dft", "known_error": "In our r²SCAN tests, work functions were 0.2 eV too low on average and up to 0.7 (37 faces of 16 crystals), and five elements' mean surface energies within 21% of measurement; compounds' are untested."}, "notes": ["The surface stress is rough: in our test on one face of a metal, it went from 0.8 to 1.9 N/m with the mesh and the thickness.", "The slab's two sides differ, so its energy and stress are their means, and any pair of numbers is in the order of the terminations.", "The slab is bare and stoichiometric. A learned potential (PET-OMat) chose its cut and starting positions, from which r²SCAN relaxed it, with its middle held. A reconstruction may have been missed, and no other thickness was tried.", "The values leave out spin–orbit coupling."], "structure": {"cell": {"a": 5.077, "c": 12.81}, "sites": [["Mg", "6c", 0, 0, 0.3712], ["Pt", "3a", 0, 0, 0], ["Zn", "9d", 0.5, 0, 0.5]], "relaxed_in": "r²SCAN", "starting_structure": "a calculated one from the Alexandria database", "slab": {"atoms": 24, "thickness_A": 16.6, "surface_cell": {"a": 5.08, "b": 5.18, "gamma": 60.7}}}, "values": {"mean_surface_energy_J_per_m2": 1.28, "work_function_eV": [4.08, 4.67], "mean_tensile_surface_stress_averaged_over_directions_N_per_m": 1.3, "outer_atoms_move_out_from_slab_middle_A": [{"Mg": -0.14}, {"Zn": 0.12, "Pt": -0.26}]}, "ground_state": {"method": "r²SCAN", "program": "dft", "energy_above_hull_meV_per_atom": 0, "magnetic_order": "none"}, "notes_on_the_results": {"notes": ["The cut breaks 26.2 Mg–Zn (3.00 to 3.03 Å), 13.1 Mg–Pt (2.97 Å), 8.7 Zn–Zn (2.54 Å), 4.4 Mg–Mg (3.09 Å) and 4.4 Pt–Zn (2.59 Å) bonds per nm², for the two new faces together.", "Another cut of this face gives 1.25 J/m², as the mean of its two sides.", "Another cut of this face gives 1.29 J/m².", "The remaining notes are on the crystal's structure and ground state.", "The crystal's relaxation began in space group C2/m with 6 atoms in the primitive cell, and ended within 0.03 Å of the higher symmetry of space group R-3m."]}, "run_times": {"this_property": ["The learned potential PET-OMat, first guess at the structure, which DFT may not use (6 atoms): 9 s on 4 vCPUs (Intel Xeon).", "The learned potential PET-OMat, screening and relaxations of candidate slabs, 4 runs (at most 112 atoms): from 52 s (1 face) to 3.5 min (12 faces) on 16 vCPUs (AMD EPYC), summing to 6.6 min.", "r²SCAN relaxation in a fixed cell, 7 runs (cell with vacuum): from 40 s (24 atoms, 56 k-points, 5 steps) to 2.1 min (48 atoms, 35 k-points, 5 steps) on 16 vCPUs, summing to 9.7 min.", "r²SCAN single point, 5 runs: from 45 s (6 atoms, 1,936 k-points) to 17 min (24 atoms, 121 k-points, cell with vacuum) on 4 vCPUs, summing to 28 min.", "r²SCAN single point, 9 runs: from 18 s (6 atoms, 2,178 k-points) to 3.1 min (48 atoms, 77 k-points, cell with vacuum) on 16 vCPUs, summing to 12 min.", "Together these used 9.4 vCPU-hours.", "These runs were for 7 cuts of its faces together."]}}